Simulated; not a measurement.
{"material": "amorphous SiO₂/largely crystalline HfO₂ with an oxide layer of 75% Te and 25% Sr", "family": "dipole layers between amorphous silica and largely crystalline hafnia", "design": {"dopant": "Sr", "codopant": "Te", "share": 75}, "added_cations_1e14_per_cm2": {"Sr": 1.81, "Te": 5.44}, "method": "Learned potentials made this structure. NEP89 quenched the two films, and PET-MAD relaxed them, and then, with every mass set to 25 u, melted the middle of the stack at 5000 K, held it at 3200 K for 4.5 ps, cooled it to 1400 K in 9 ps and then to 100 K, and relaxed it. r²SCAN at 500 eV (PAW, Γ point, dipole correction) then relaxed it for up to 12 steps, towards 0.12 eV/Å. Atoms tagged 0 stayed where the potentials put them, and those tagged 2 moved as one body. The undoped stacks' and crystalline oxides' values were calculated beforehand in the DFT code, with the same PAW files. A threshold shift is the vacuum step of a blank, which is the same stack with a layer of HfO₂, less this stack's.", "check_against_measurements": "This method missed its check: for six elements, differences between mean shifts were 0.32 V off, where 0.25 was allowed and predicting no change gives 0.44. That supports a large change's direction, and not its size. The other quantities are unchecked. Measured with Sr alone, in other stacks: the most negative of five caps of unknown dose (Kirsch et al., Applied Physics Letters, 2008), whose shifts were 0.25 to 0.6 V in size (Sivasubramani et al., VLSI Symposium 2007). No measured shift was compared for Te.", "limits": "There is no silicon channel, gate metal or fixed charge, and the layer was put at the interface by hand. The potentials have no explicit long-range electrostatics. PET-MAD's energies favour large dipoles more than r²SCAN's do, so it probably exaggerates differences between layers. The slab's free faces can set its gap. The melt's height is fixed by an assumed volume for each oxide, which the added thickness mostly repeats.", "note": "This is one small glass. Its step scatters from glass to glass by 0.6 to 1.2 V, depending on the layer, so only the mean of many is a prediction. A state's shares are as the DFT code divides it among the atoms, and another division would give other shares.", "zero_of_the_shifts": "The blank only adds HfO₂ to HfO₂, which should shift nothing, yet its vacuum step lies 0.26 ± 0.05 V from that of the stack with no layer, for an unknown cause. So the zero of these shifts is unsure by about that much, and those from the blank were mostly more negative than the measured ones.", "threshold_shift_of_all_cells_V": {"mean": -0.873, "standard_error": 0.079, "cells": 127, "mean_from_the_stack_with_no_layer": -0.61}, "r2SCAN": {"vacuum_step_hafnia_less_silica_eV": -0.559, "slab_gap_eV": 3.276, "highest_filled_state_shares": {"O": 0.75, "Si": 0.0, "Hf": 0.04, "Te": 0.21, "Sr": 0.01}, "lowest_empty_state_shares": {"O": 0.44, "Si": 0.0, "Hf": 0.06, "Te": 0.49, "Sr": 0.0}, "threshold_shift_V": -0.829, "largest_force_left_eV_per_angstrom": 0.144, "dopants": {"Sr": {"effective_coordination_number": 7.0, "oxygen_bond_angstrom": 2.586, "share_of_its_oxygens_on_Si": 0.0, "share_of_its_oxygens_on_Hf": 0.94}, "Te": {"effective_coordination_number": 3.38, "oxygen_bond_angstrom": 1.927, "share_of_its_oxygens_on_Si": 0.05, "share_of_its_oxygens_on_Hf": 0.85}}, "Si_O_Si_bridges": 47, "oxygens_on_one_Si": 2, "O_O_bonds": 0}, "structure_from_the_learned_potentials": {"cell_angstrom": [10.5, 10.5, 30.0], "elements": "O O O Si O O Si Si O O O O O O Si O O Si Si O O O Si O O Si Si Si Si O O O Si Si O O O O O O O O O Si O Si O O O O O O Si Si Si O Si O Si O Si O O Si O Si Si O O O O O O O Hf O O O Hf O O O Hf O O O O Hf Hf Hf O Hf Hf Hf O Hf Hf O Hf O Hf Hf O O O Hf Hf O O O O O Hf O O O Hf O O O Hf Hf O Hf O Hf Hf O O O O O O O O O Hf O O O O O O O Te Te O Te Sr Te O Te O O O O O O O O Te O Sr O O O", "tags": "0010101110110011100001100000111101010111100011001100110001111111000011002121222112111212221121211121112122122111121222122221211111122211222212121111111111111111111111", "positions_angstrom": [[1.993, 1.491, 8.918], [4.124, 2.274, 7.521], [2.148, 8.661, 12.274], [9.264, 4.665, 5.997], [8.461, 8.525, 9.745], [5.684, 2.677, 5.49], [4.718, 10.165, 9.554], [3.758, 3.98, 11.25], [8.569, 0.295, 10.726], [8.797, 4.752, 7.552], [7.436, 8.852, 12.105], [1.018, 5.74, 9.701], [2.145, 7.383, 7.981], [10.11, 0.345, 8.674], [6.518, 5.256, 10.713], [10.047, 9.162, 12.262], [3.492, 3.588, 9.724], [0.971, 0.713, 7.911], [4.201, 2.12, 5.916], [4.209, 0.537, 5.553], [8.827, 8.846, 6.007], [3.979, 2.641, 12.129], [8.774, 10.087, 9.246], [0.707, 1.694, 6.628], [6.186, 9.282, 5.986], [2.077, 8.446, 6.749], [9.853, 7.606, 6.316], [4.667, 9.713, 6.374], [4.958, 1.355, 11.875], [7.012, 0.872, 20.637], [7.801, 4.79, 11.593], [6.65, 4.648, 9.212], [0.854, 7.152, 8.946], [8.958, 3.676, 11.298], [7.365, 2.613, 7.621], [5.106, 4.858, 11.378], [4.688, 10.034, 7.963], [3.262, 9.772, 10.186], [0.489, 6.673, 12.067], [0.747, 8.33, 10.056], [4.245, 10.497, 12.459], [10.065, 7.369, 7.943], [2.804, 2.816, 5.342], [7.881, 3.848, 8.538], [5.08, 1.117, 10.245], [7.727, 1.858, 13.4], [1.689, 9.894, 7.353], [1.978, 3.761, 7.619], [10.462, 4.193, 11.514], [6.57, 6.831, 10.624], [3.549, 8.567, 6.073], [7.71, 10.076, 8.01], [2.839, 10.054, 11.733], [1.02, 5.352, 11.278], [2.926, 2.761, 8.488], [8.186, 3.61, 5.324], [1.425, 3.113, 6.234], [5.848, 9.151, 10.046], [8.629, 9.949, 12.158], [8.442, 0.367, 13.475], [7.085, 8.325, 10.611], [8.816, 2.552, 12.404], [6.363, 1.64, 12.544], [0.694, 8.226, 11.664], [9.304, 6.249, 5.58], [7.235, 2.443, 5.998], [7.643, 9.903, 6.399], [7.726, 0.898, 5.708], [8.778, 3.238, 9.75], [2.488, 4.855, 11.779], [0.268, 4.088, 5.664], [0.856, 7.983, 5.765], [8.349, 4.794, 24.624], [7.299, 8.53, 20.796], [1.805, 3.042, 24.248], [0.367, 10.162, 18.952], [8.347, 1.295, 24.619], [0.334, 10.043, 22.862], [9.72, 8.292, 23.149], [7.575, 10.111, 18.556], [4.939, 6.651, 16.063], [0.332, 3.044, 22.86], [5.238, 5.382, 17.592], [9.89, 4.191, 18.638], [7.827, 5.35, 20.465], [3.056, 10.05, 22.664], [10.06, 8.677, 20.928], [1.806, 10.043, 24.25], [1.806, 6.541, 24.243], [7.056, 6.542, 24.251], [5.528, 1.744, 18.414], [4.174, 10.277, 15.956], [4.472, 8.294, 23.146], [1.198, 10.065, 20.959], [3.1, 8.294, 24.616], [0.331, 8.089, 18.83], [6.469, 6.866, 20.722], [0.666, 10.004, 14.751], [7.052, 3.042, 24.248], [2.007, 1.233, 20.083], [3.288, 3.039, 20.513], [1.299, 4.57, 18.584], [0.657, 1.293, 24.676], [6.718, 4.173, 18.339], [3.1, 4.792, 24.614], [9.72, 1.293, 23.148], [8.501, 10.114, 20.449], [5.909, 8.296, 24.676], [5.582, 3.041, 22.858], [3.197, 8.556, 15.054], [9.941, 0.935, 21.094], [2.851, 0.166, 17.58], [1.348, 1.166, 13.979], [3.058, 6.544, 22.66], [9.084, 7.328, 18.398], [5.584, 6.544, 22.861], [4.467, 1.292, 23.148], [0.659, 4.795, 24.674], [3.582, 5.6, 18.65], [8.308, 10.043, 22.665], [7.055, 10.043, 24.248], [9.718, 4.793, 23.149], [8.35, 8.293, 24.622], [1.099, 8.095, 15.136], [0.659, 8.29, 24.674], [2.971, 6.472, 20.443], [8.336, 5.426, 18.555], [4.482, 1.603, 21.086], [1.079, 8.112, 17.012], [5.188, 3.742, 16.312], [2.086, 8.435, 20.283], [8.306, 6.543, 22.666], [0.334, 6.542, 22.854], [5.908, 4.792, 24.673], [5.615, 1.112, 15.642], [4.567, 7.663, 20.907], [4.471, 4.792, 23.144], [5.906, 1.292, 24.674], [3.053, 3.038, 22.661], [3.098, 1.294, 24.624], [4.526, 4.712, 21.011], [8.304, 3.046, 22.664], [1.205, 6.41, 19.25], [5.586, 10.044, 22.855], [2.238, 4.45, 14.957], [1.487, 1.231, 18.2], [1.894, 4.526, 20.614], [6.524, 2.427, 16.631], [6.732, 3.144, 20.605], [8.479, 5.912, 14.673], [0.996, 3.201, 14.23], [5.729, 0.009, 19.219], [1.768, 0.703, 12.088], [7.579, 2.72, 14.716], [6.927, 6.784, 14.097], [7.878, 5.718, 16.448], [6.354, 6.728, 18.674], [1.331, 4.614, 16.571], [2.636, 2.966, 18.512], [5.681, 9.096, 14.898], [4.846, 7.514, 14.396], [2.961, 1.118, 14.924], [7.283, 8.379, 16.841], [5.23, 9.562, 17.509], [9.578, 7.437, 14.976], [1.715, 6.172, 14.422]]}, "structure_after_r2SCAN": {"cell_angstrom": [10.5, 10.5, 30.0], "elements": "O O O Si O O Si Si O O O O O O Si O O Si Si O O O Si O O Si Si Si Si O O O Si Si O O O O O O O O O Si O Si O O O O O O Si Si Si O Si O Si O Si O O Si O Si Si O O O O O O O Hf O O O Hf O O O Hf O O O O Hf Hf Hf O Hf Hf Hf O Hf Hf O Hf O Hf Hf O O O Hf Hf O O O O O Hf O O O Hf O O O Hf Hf O Hf O Hf Hf O O O O O O O O O Hf O O O O O O O Te Te O Te Sr Te O Te O O O O O O O O Te O Sr O O O", "tags": "0010101110110011100001100000111101010111100011001100110001111111000011002121222112111212221121211121112122122111121222122221211111122211222212121111111111111111111111", "positions_angstrom": [[1.993, 1.491, 8.918], [4.124, 2.274, 7.521], [2.262, 8.6, 12.247], [9.264, 4.665, 5.997], [8.46, 8.51, 9.724], [5.684, 2.677, 5.49], [4.749, 10.167, 9.561], [3.765, 3.944, 11.249], [8.593, 0.264, 10.736], [8.797, 4.752, 7.552], [7.483, 8.811, 12.105], [1.001, 5.74, 9.713], [2.145, 7.383, 7.981], [10.11, 0.345, 8.674], [6.517, 5.237, 10.723], [10.111, 9.142, 12.265], [3.506, 3.58, 9.715], [0.971, 0.713, 7.911], [4.201, 2.12, 5.916], [4.209, 0.537, 5.553], [8.827, 8.846, 6.007], [4.01, 2.598, 12.106], [8.777, 10.077, 9.25], [0.707, 1.694, 6.628], [6.186, 9.282, 5.986], [2.077, 8.446, 6.749], [9.853, 7.606, 6.316], [4.667, 9.713, 6.374], [5.026, 1.333, 11.872], [7.342, 0.335, 20.922], [7.775, 4.742, 11.61], [6.655, 4.65, 9.212], [0.854, 7.152, 8.946], [8.951, 3.652, 11.319], [7.365, 2.613, 7.621], [5.096, 4.846, 11.367], [4.688, 10.034, 7.963], [3.282, 9.836, 10.2], [0.579, 6.662, 12.127], [0.764, 8.306, 10.077], [4.35, 10.462, 12.447], [10.065, 7.369, 7.943], [2.804, 2.816, 5.342], [7.881, 3.848, 8.538], [5.174, 1.107, 10.24], [7.776, 1.803, 13.442], [1.689, 9.894, 7.353], [1.978, 3.761, 7.619], [10.44, 4.211, 11.542], [6.589, 6.81, 10.651], [3.549, 8.567, 6.073], [7.71, 10.076, 8.01], [2.918, 10.03, 11.78], [1.027, 5.34, 11.295], [2.926, 2.761, 8.488], [8.186, 3.61, 5.324], [1.425, 3.113, 6.234], [5.851, 9.114, 10.039], [8.683, 9.902, 12.162], [8.494, 0.321, 13.472], [7.098, 8.304, 10.616], [8.826, 2.552, 12.45], [6.407, 1.649, 12.575], [0.776, 8.209, 11.694], [9.304, 6.249, 5.58], [7.235, 2.443, 5.998], [7.643, 9.903, 6.399], [7.726, 0.898, 5.708], [8.781, 3.239, 9.754], [2.482, 4.79, 11.784], [0.268, 4.088, 5.664], [0.856, 7.983, 5.765], [8.719, 4.238, 24.954], [7.657, 7.963, 21.167], [2.175, 2.486, 24.578], [0.776, 9.63, 19.319], [8.717, 0.739, 24.95], [0.703, 9.487, 23.193], [10.09, 7.736, 23.479], [7.909, 9.541, 18.88], [5.14, 6.278, 16.406], [0.701, 2.488, 23.191], [5.613, 4.932, 17.855], [10.35, 3.779, 18.683], [8.243, 4.794, 20.703], [3.426, 9.494, 22.995], [10.407, 8.13, 21.231], [2.176, 9.487, 24.58], [2.176, 5.985, 24.574], [7.426, 5.986, 24.582], [5.976, 1.273, 18.678], [4.391, 9.839, 16.192], [4.842, 7.738, 23.476], [1.564, 9.522, 21.309], [3.47, 7.738, 24.946], [0.665, 7.564, 19.158], [6.853, 6.303, 21.03], [0.694, 9.594, 14.878], [7.422, 2.486, 24.579], [2.36, 0.701, 20.446], [3.62, 2.525, 20.871], [1.775, 4.103, 18.767], [1.027, 0.737, 25.006], [7.105, 3.657, 18.532], [3.47, 4.236, 24.945], [10.089, 0.737, 23.479], [8.823, 9.562, 20.796], [6.278, 7.74, 25.007], [5.952, 2.485, 23.188], [3.29, 8.05, 15.304], [10.282, 0.381, 21.427], [3.155, -0.272, 17.855], [1.453, 0.774, 14.241], [3.428, 5.988, 22.99], [9.428, 6.805, 18.732], [5.954, 5.988, 23.192], [4.837, 0.736, 23.479], [1.029, 4.239, 25.004], [4.071, 4.99, 19.028], [8.677, 9.487, 22.995], [7.425, 9.487, 24.579], [10.088, 4.237, 23.479], [8.72, 7.737, 24.952], [1.164, 7.727, 15.38], [1.029, 7.734, 25.005], [3.347, 5.962, 20.753], [8.71, 4.914, 18.784], [4.834, 1.096, 21.387], [1.107, 7.85, 17.238], [5.441, 3.312, 16.588], [2.413, 7.853, 20.711], [8.676, 5.987, 22.996], [0.704, 5.986, 23.185], [6.278, 4.236, 25.003], [5.724, 0.76, 15.834], [4.956, 7.096, 21.215], [4.841, 4.236, 23.474], [6.276, 0.736, 25.005], [3.423, 2.482, 22.992], [3.468, 0.738, 24.954], [4.89, 4.149, 21.37], [8.674, 2.49, 22.995], [1.812, 5.998, 19.232], [5.956, 9.488, 23.186], [2.375, 4.101, 14.972], [1.8, 0.736, 18.578], [2.225, 4.092, 20.845], [6.759, 1.996, 16.801], [7.07, 2.612, 20.883], [8.619, 5.549, 14.886], [1.058, 2.779, 14.635], [6.079, -0.47, 19.453], [1.838, 0.611, 12.284], [7.618, 2.546, 14.83], [7.035, 6.374, 14.355], [8.088, 5.315, 16.679], [6.747, 6.224, 18.973], [2.168, 4.157, 16.794], [2.971, 2.403, 18.858], [5.786, 8.65, 15.076], [4.971, 7.033, 14.704], [3.087, 0.574, 15.111], [7.605, 7.916, 17.103], [5.579, 9.192, 17.69], [9.599, 7.133, 15.233], [1.482, 5.712, 14.678]]}, "run_times": ["melt and quench of 2 cells with the learned potential PET-MAD, 64 runs (166 atoms): 2,461 to 4,590 s each on 4 vCPUs (AMD EPYC, Intel Xeon).", "r²SCAN relaxation, 128 runs (166 atoms): 135 to 1,340 s each on 16 vCPUs (AMD EPYC, Intel Xeon).", "HSE06 single point, 3 runs (166 atoms): 553 to 999 s each on 16 vCPUs (AMD EPYC, Intel Xeon)."]}